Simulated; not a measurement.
{"formula": "Cs2PtNpO6", "space_group": "I4/mmm", "property": "refractive index and optical absorption", "method": {"name": "r²SCAN by independent particles, moved to HSE06's gap, without excitons, local fields, phonons or spin–orbit coupling", "program": "dft", "known_error": "We have no test on magnets, and in our tests on 54 other crystals with direct gaps over 1.2 eV, it missed the refractive index measured below the gap by 3% on average."}, "notes": ["Spin–orbit coupling, which is left out, splits a partly filled f shell, and may change the gap and this spectrum markedly.", "The onsets share the error of HSE06's gap. We have no test on such magnets, and in our tests on four magnetic dioxides of actinides HSE06 missed the measured gap by 0.3 eV on average.", "The remaining notes are on the crystal's structure and ground state.", "A partly filled 5f shell has several states in r²SCAN, and a calculation can end in one that is up to 0.1 eV per atom above the lowest, with another gap and another ranking of the magnetic orders.", "The ground state's moments on neptunium are the spins alone, without the orbital moments that spin–orbit coupling brings. The real moments on neptunium, and their order, may be quite different, or they may vanish.", "r²SCAN puts the filled 5f levels of neptunium too high and the empty ones too low, so the real gap may be much wider than r²SCAN's, as it was by 1.5 to 2 eV in our tests of three dioxides.", "The ground state's two gaps alone don't show whether spin–orbit coupling has inverted the bands.", "The magnetic orders were compared without spin–orbit coupling, which is strong on Pt, and can change which is lowest.", "r²SCAN can choose the wrong magnetic order, or give one to a crystal that really has none."], "caution": "Some of these results are doubtful; see the notes after them.", "structure": {"cell": {"a": 5.83, "c": 11.048}, "sites": [["Cs", "4d", 0, 0.5, 0.25], ["Pt", "2a", 0, 0, 0], ["Np", "2b", 0, 0, 0.5], ["O", "4e", 0, 0, 0.3329], ["O", "8h", 0.2323, 0.2323, 0]], "relaxed_in": "r²SCAN", "starting_structure": "a calculated one from the Alexandria database"}, "values": {"refractive_index_at_long_wavelengths": 2.32, "electronic_permittivity": 5.36, "refractive_index_at_589_nm": 3.09, "refractive_index_at_589_nm_by_polarisation": {"across c": 3.53, "along c": 1.92}, "birefringence_at_long_wavelengths": 0.671, "birefringence_at_589_nm": 1.798, "abbe_number": null, "onset_of_direct_absorption_at_1_per_μm_eV": 2.04, "onset_above_band_gap_eV": 0.48, "onset_of_direct_absorption_at_10_per_μm_eV": 2.24, "direct_absorption_at_589_nm_per_μm": 4.3, "efficiency_of_an_ideal_solar_cell_0.5_μm_thick_by_direct_absorption_percent": 17.1}, "ground_state": {"method": "r²SCAN", "program": "dft", "energy_above_hull_meV_per_atom": 79, "magnetic_order": "antiferromagnetic"}, "notes_on_the_results": {"notes": ["Every transition is moved up by 1.25 eV, which makes the least direct gap 1.60 eV, as in HSE06. The band gap in HSE06 is 1.56 eV, and without phonons nothing is absorbed between the two.", "The transition across r²SCAN's least direct gap is forbidden or nearly so: its Kane energy 2|p|²/m is under 0.01 eV. No transition at that point up to 3.0 eV higher has a mean Kane energy of 1 eV.", "Direct absorption that is under 1 per μm, but can still matter in a thick piece, begins at the least direct gap of 1.60 eV.", "Some polarisation reaches 1 per μm at 2.03 eV, and at 3.69 eV all of them do, a spread of 1.67 eV. By axis, it is first reached at 2.04 eV across c and 3.69 eV along c. In between, the strongest absorption falls back to 1.4 per μm, at 2.74 eV.", "Up to 9 eV, the mean ε₂, smoothed by 0.1 eV, has peaks of 7.0 at 2.3 eV, 5.8 at 3.3 eV, 2.1 at 5.5 eV and 3.4 at 7.6 eV.", "Light of 589 nm lies above the direct gap, so the index there is the real part of a complex one, which we haven't tested and which can change fast with the wavelength. The mean index doesn't rise from 656 nm to 486, where it is 2.70 and 1.59, so it has no Abbe number.", "Sunlight (AM1.5G) offers 26.8 mA/cm² above the band gap of 1.56 eV, of which a film 500 nm thick on a mirror, with no reflection at its front, absorbs 14.9. With only the radiative loss of a perfect absorber with that gap, a film's efficiency would be 17.1%. That is as uncertain as the absorption near the edge.", "The shift exceeds the gap that it corrects, so the strength of the absorption near the edge is uncertain. Where that absorption is strong, the index is uncertain too, even at long wavelengths. In a magnet one shift for all transitions is crude, and those within an ion's own shell, which colour many such crystals, are missing. Its magnetic order, with its orbitals, has less symmetry than the given structure, and so adds to any difference between polarisations. Domains, or warmth, would average that part out. With Np, spin–orbit coupling could lower the edge by anything from almost nothing to about 1.2 eV, and no value from this spectrum is corrected for that. If p, d or f levels of Pt and Np form a band edge, spin–orbit coupling mixes them, which can brighten a weak or forbidden transition, though not one that parity forbids, and can shrink the spread between polarisations. r²SCAN misplaces the f levels of Np, so the transitions from or to them are unreliable.", "The order of its spins splits polarisations that the given structure makes alike, so the spread of the onsets is unsure, and the birefringence may owe something to that order.", "HSE06 can hold up moments and open a false gap in a compound of a 4d or 5d metal that is really a metal, as many ruthenates and molybdates are.", "The remaining notes are on the crystal's structure and ground state.", "A distortion to a lower symmetry strains the crystal by up to 1.1% and shifts atoms by up to 0.09 Å, which is averaged out in the structure that is given."]}, "run_times": {"this_property": ["HSE06 single point with band energies, 2 runs (20 atoms, 3×3×3 k-mesh, bands at 5 k-points, spin-polarised): 5.8 to 13 min each on 16 vCPUs (Intel Xeon).", "PBEsol+U single point, 4 runs (20 atoms, 8 k-points, spin-polarised): 19 to 25 s each on 4 vCPUs (Intel Xeon), summing to 86 s.", "PBEsol+U search for the lowest filling of the orbitals (20 atoms, 8 k-points, spin-polarised, light settings): 73 s on 4 vCPUs (Intel Xeon).", "r²SCAN single point with independent-particle optics, 2 runs (20 atoms, 128 k-points, spin-polarised): 45 s (1 k-point for the optics, 59 empty bands) and 8.5 min (108 empty bands, k·p interpolation between the k-points) on 16 vCPUs.", "Together these used 7.5 vCPU-hours."]}}